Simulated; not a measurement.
{"material": "amorphous Y₀.₇Nb₀.₃O₁.₈ on In₂AsP", "family": "amorphous insulators on silicon, germanium and other cubic channels", "design": {"channel": "In2AsP", "host": "Y", "guest": "Nb", "share": 0.3, "nitrogen": 0}, "what": "one periodic stack of amorphous Y₀.₇Nb₀.₃O₁.₈ and In₂AsP(001), with two interfaces", "formula": "In48Nb15Y35As20O102P20", "method": "A stack is periodic, with two abrupt interfaces on In₂AsP(001), and has no native oxide, interlayer, hydrogen or fixed charge. Both of the channel's faces end in In. The insulator has just enough extra anions to take the electrons of the faces' cut bonds. The channel is an unstrained, ordered cell of eight atoms, and not a random alloy. The insulator was melted and quenched between the faces by the learned potential PET-MAD, with every mass set to 25 u, under restraints that keep the channel whole, its back bonds free of anions, the anions apart and the film unpolarised. Then r²SCAN relaxed it for up to about eight steps at one k-point, with the channel's inner planes held, and lined up the two sides by the potentials at their atoms. The insulator's edges are medians over 6 cells of the glass alone, which PET-MAD quenched and r²SCAN relaxed. They are from PBE0 with 1/ε∞ of exact exchange, in one snapshot of PET-MAD's zero-point and 300 K vibrations. The channel's edges are HSE06's at r²SCAN's lattice, with the valence edge raised as spin–orbit coupling raises r²SCAN's. The code is our DFT code, but for the channel's lattice and spin–orbit shift and the glass's ε∞, which are VASP's.", "check_against_measurements": {"summary": "This method failed its check, against internal photoemission from one group on 12 channels and photoemission from seven groups on silicon. Between channels, a change in the insulator's conduction edge over the channel's valence edge was 0.68 eV off (root mean square), where 0.5 was allowed and predicting no change gives 0.70. A change of insulator was 0.69 eV off for electrons, against 0.64, and 0.87 for holes, against 0.92. Without silica, both were about twice as far off as predicting no change. Against internal photoemission, the conduction edges of insulators other than silica lay 0.5 eV too low on silicon, on average, and 0.5 eV too high on germanium. Barriers for holes were 0.7 eV too high on average, and Al₂O₃'s and HfO₂'s on silicon 0.9 to 2.3 eV too high. Nine of the alloy channels weren't compared, SiGe among them. The channel's gap, which the barrier for electrons subtracts, is unchecked, as are the density, the permittivity and the bonds.", "properties": {}}, "caveats": ["The potential feels no long-range field, and it sets where the ions near the interface end up, and so the interface's dipole. Melting eight pairs again in r²SCAN moved their mean barriers by up to 0.7 eV, and the standard errors leave that out.", "A stack has a gap if r²SCAN gives it over 0.3 eV at its one k-point. The others are averaged in, and the mean is unsound if they are the majority.", "By our own rule, a cell is partly crystallised if its cations' strongest Bragg peak is over half a perfect crystal's. Glassy ones have 0.15 to 0.4 of it, and some lie between.", "The hybrid's gaps of these glasses can miss those of real films by about 2 eV either way. Silica's is 9.9 eV against a measured 8.9 (Afanas'ev and Stesmans, 2000)."], "this_stack": {"electron_barrier_ev": 2.424, "hole_barrier_ev": 2.249, "r2scan_gap_at_one_k_point_ev": 1.485}, "mean_of_all_stacks": {"electron_barrier_ev": 2.552, "hole_barrier_ev": 2.122, "percent_with_a_gap": 100.0}, "partly_crystallised": false, "strongest_bragg_peak_of_the_cations": 0.215, "mean_atom_of_the_channel_faces": {"bonds_to_insulator_anions": 2.375, "bonds_to_insulator_cations": 0.062, "bonds_along_the_face": 0.0, "share_with_under_four_bonds": 0.0}, "largest_force_left_ev_angstrom": 0.159, "quench_ps": 13.8, "structure_from_learned_potential": {"lattice_angstrom": [[12.012, 0.0, 0.0], [0.0, 12.012, 0.0], [0.0, 0.0, 32.576]], "sites_fractional": [["In", 0.9792, 0.0056, 0.4679], ["In", 0.2651, 0.298, 0.4808], ["In", 0.0161, 0.5462, 0.4728], ["In", 0.2238, 0.7603, 0.4515], ["In", 0.5135, 0.0175, 0.4583], ["In", 0.7443, 0.2446, 0.4722], ["In", 0.5043, 0.5188, 0.4623], ["In", 0.7763, 0.781, 0.4489], ["P", 0.1253, 0.3887, 0.4269], ["As", 0.3661, 0.1422, 0.4203], ["P", 0.1109, 0.8978, 0.4119], ["As", 0.3733, 0.6377, 0.4141], ["P", 0.6294, 0.3836, 0.419], ["As", 0.8727, 0.1391, 0.4166], ["P", 0.6265, 0.8871, 0.4121], ["As", 0.8881, 0.6258, 0.4132], ["In", 0.0117, 0.259, 0.3724], ["In", 0.2525, 0.01, 0.3698], ["In", 0.0102, 0.7562, 0.3669], ["In", 0.2442, 0.4993, 0.3714], ["In", 0.5057, 0.2548, 0.3717], ["In", 0.7538, 0.0113, 0.3675], ["In", 0.507, 0.7544, 0.3675], ["In", 0.7471, 0.499, 0.3698], ["P", 0.125, 0.125, 0.3226], ["As", 0.375, 0.375, 0.3226], ["P", 0.125, 0.625, 0.3226], ["As", 0.375, 0.875, 0.3226], ["P", 0.625, 0.125, 0.3226], ["As", 0.875, 0.375, 0.3226], ["P", 0.625, 0.625, 0.3226], ["As", 0.875, 0.875, 0.3226], ["In", 0.004, 0.0, 0.2765], ["In", 0.246, 0.25, 0.2765], ["In", 0.004, 0.5, 0.2765], ["In", 0.246, 0.75, 0.2765], ["In", 0.504, 0.0, 0.2765], ["In", 0.746, 0.25, 0.2765], ["In", 0.504, 0.5, 0.2765], ["In", 0.746, 0.75, 0.2765], ["P", 0.125, 0.375, 0.2304], ["As", 0.375, 0.125, 0.2304], ["P", 0.125, 0.875, 0.2304], ["As", 0.375, 0.625, 0.2304], ["P", 0.625, 0.375, 0.2304], ["As", 0.875, 0.125, 0.2304], ["P", 0.625, 0.875, 0.2304], ["As", 0.875, 0.625, 0.2304], ["In", 0.004, 0.25, 0.1844], ["In", 0.246, 0.0, 0.1844], ["In", 0.004, 0.75, 0.1844], ["In", 0.246, 0.5, 0.1844], ["In", 0.504, 0.25, 0.1844], ["In", 0.746, 0.0, 0.1844], ["In", 0.504, 0.75, 0.1844], ["In", 0.746, 0.5, 0.1844], ["P", 0.125, 0.125, 0.1383], ["As", 0.375, 0.375, 0.1383], ["P", 0.125, 0.625, 0.1383], ["As", 0.375, 0.875, 0.1383], ["P", 0.625, 0.125, 0.1383], ["As", 0.875, 0.375, 0.1383], ["P", 0.625, 0.625, 0.1383], ["As", 0.875, 0.875, 0.1383], ["In", 0.0073, 0.9959, 0.0906], ["In", 0.2518, 0.2486, 0.0895], ["In", 0.0075, 0.4936, 0.0911], ["In", 0.2479, 0.7481, 0.0931], ["In", 0.5044, 0.0015, 0.0921], ["In", 0.7527, 0.2444, 0.0915], ["In", 0.5059, 0.4949, 0.0916], ["In", 0.751, 0.7458, 0.0927], ["P", 0.1305, 0.3735, 0.0411], ["As", 0.3881, 0.1272, 0.0408], ["P", 0.1366, 0.8733, 0.0445], ["As", 0.3704, 0.619, 0.0463], ["P", 0.6338, 0.3729, 0.0459], ["As", 0.8733, 0.1142, 0.0427], ["P", 0.6301, 0.875, 0.0487], ["As", 0.8706, 0.6129, 0.0464], ["In", 0.024, 0.2237, 0.0003], ["In", 0.2624, 0.9966, 0.996], ["In", 0.0118, 0.7366, 0.008], ["In", 0.224, 0.5277, 0.9963], ["In", 0.5437, 0.2362, 0.9973], ["In", 0.7318, 0.9965, 0.9964], ["In", 0.5142, 0.7407, 0.0074], ["In", 0.74, 0.4962, 0.9949], ["O", 0.6186, 0.5113, 0.5925], ["Y", 0.0628, 0.0956, 0.713], ["Nb", 0.5414, 0.6132, 0.624], ["O", 0.9115, 0.7621, 0.9562], ["Y", 0.7822, 0.4414, 0.5643], ["Nb", 0.8687, 0.4029, 0.805], ["Nb", 0.1586, 0.826, 0.7071], ["O", 0.2533, 0.7657, 0.6631], ["O", 0.885, 0.1038, 0.5878], ["O", 0.7111, 0.7024, 0.5003], ["Nb", 0.2932, 0.5973, 0.7723], ["O", 0.2784, 0.8447, 0.7419], ["O", 0.3987, 0.6262, 0.8144], ["O", 0.5486, 0.7462, 0.5929], ["O", 0.6328, 0.1164, 0.9647], ["Y", 0.8153, 0.8104, 0.8183], ["O", 0.8431, 0.1418, 0.5125], ["O", 0.9357, 0.5578, 0.5313], ["O", 0.175, 0.2745, 0.8126], ["O", 0.6317, 0.6365, 0.9798], ["Y", 0.7062, 0.8333, 0.6267], ["O", 0.9826, 0.4592, 0.9018], ["Nb", 0.1689, 0.7524, 0.5505], ["O", 0.4073, 0.2469, 0.647], ["Y", 0.0085, 0.643, 0.9102], ["Y", 0.2361, 0.5825, 0.6587], ["O", 0.0841, 0.2448, 0.5872], ["Nb", 0.3798, 0.3654, 0.9223], ["O", 0.2269, 0.1081, 0.7494], ["O", 0.854, 0.7518, 0.7475], ["O", 0.3009, 0.0642, 0.5969], ["O", 0.9069, 0.011, 0.9383], ["O", 0.9854, 0.5076, 0.8148], ["O", 0.7707, 0.2534, 0.9044], ["Y", 0.7858, 0.3929, 0.6944], ["O", 0.1676, 0.6855, 0.7767], ["O", 0.8923, 0.8658, 0.4864], ["O", 0.2131, 0.8563, 0.5051], ["O", 0.467, 0.6184, 0.5144], ["O", 0.8011, 0.9609, 0.8644], ["O", 0.0193, 0.0588, 0.8492], ["O", 0.9418, 0.2818, 0.6798], ["Nb", 0.8891, 0.3444, 0.9258], ["O", 0.4947, 0.9838, 0.894], ["Nb", 0.5017, 0.446, 0.722], ["O", 0.4116, 0.3948, 0.4906], ["O", 0.5243, 0.3552, 0.9479], ["O", 0.4055, 0.8541, 0.9756], ["Y", 0.6611, 0.6493, 0.9155], ["O", 0.8837, 0.0502, 0.6956], ["O", 0.2082, 0.9632, 0.8142], ["Y", 0.6868, 0.6972, 0.727], ["O", 0.1979, 0.4136, 0.6248], ["O", 0.6842, 0.3578, 0.5173], ["Y", 0.3317, 0.2013, 0.7018], ["O", 0.6656, 0.2167, 0.6776], ["O", 0.2718, 0.8422, 0.5799], ["Y", 0.2837, 0.2488, 0.5945], ["Y", 0.0797, 0.0567, 0.9164], ["Y", 0.3556, 0.3144, 0.8142], ["O", 0.0306, 0.7895, 0.5665], ["O", 0.3019, 0.4218, 0.871], ["O", 0.9993, 0.2356, 0.933], ["O", 0.1893, 0.1469, 0.8748], ["O", 0.0686, 0.0951, 0.5143], ["Y", 0.9895, 0.6309, 0.7623], ["O", 0.6649, 0.1657, 0.837], ["O", 0.7877, 0.5731, 0.6893], ["O", 0.8295, 0.9641, 0.7764], ["Nb", 0.6324, 0.2424, 0.7878], ["O", 0.7392, 0.4507, 0.8323], ["O", 0.3398, 0.563, 0.7179], ["Nb", 0.4057, 0.8671, 0.9173], ["O", 0.7653, 0.3469, 0.6224], ["O", 0.2411, 0.4692, 0.7928], ["Y", 0.1136, 0.421, 0.85], ["Y", 0.3486, 0.998, 0.7702], ["O", 0.3354, 0.18, 0.5231], ["Y", 0.6001, 0.0529, 0.6941], ["Nb", 0.8692, 0.8737, 0.9159], ["Y", 0.3024, 0.9977, 0.5351], ["O", 0.1683, 0.9639, 0.676], ["O", 0.5431, 0.3613, 0.81], ["O", 0.9864, 0.477, 0.6303], ["Nb", 0.9758, 0.1833, 0.5502], ["O", 0.7164, 0.8773, 0.5587], ["O", 0.0201, 0.1298, 0.7766], ["Y", 0.3589, 0.1181, 0.8876], ["O", 0.3592, 0.131, 0.8189], ["Nb", 0.1436, 0.1164, 0.8164], ["Y", 0.8713, 0.1089, 0.8169], ["Y", 0.7158, 0.0607, 0.5548], ["Y", 0.9141, 0.6483, 0.6526], ["O", 0.8089, 0.7328, 0.8848], ["Y", 0.3162, 0.9329, 0.6404], ["O", 0.5338, 0.4662, 0.6674], ["O", 0.3088, 0.2465, 0.9414], ["O", 0.2127, 0.3908, 0.5338], ["O", 0.788, 0.2574, 0.7769], ["O", 0.4324, 0.3559, 0.5754], ["Y", 0.8152, 0.1632, 0.6456], ["O", 0.4641, 0.9282, 0.5109], ["O", 0.9799, 0.7423, 0.8159], ["O", 0.8574, 0.8206, 0.6685], ["O", 0.4165, 0.0275, 0.6954], ["O", 0.1208, 0.4615, 0.7015], ["O", 0.1244, 0.093, 0.9807], ["O", 0.1642, 0.2266, 0.6753], ["O", 0.1033, 0.6277, 0.9689], ["Y", 0.0712, 0.4474, 0.5687], ["O", 0.3006, 0.7984, 0.8816], ["O", 0.4572, 0.2754, 0.8788], ["O", 0.9424, 0.2973, 0.8369], ["Nb", 0.8553, 0.9074, 0.7207], ["O", 0.5999, 0.7031, 0.6671], ["O", 0.603, 0.1871, 0.5767], ["Y", 0.1358, 0.8027, 0.8396], ["O", 0.2812, 0.9842, 0.9297], ["O", 0.5442, 0.5334, 0.8796], ["O", 0.3965, 0.3396, 0.7417], ["O", 0.026, 0.9009, 0.7299], ["O", 0.1565, 0.6205, 0.8708], ["O", 0.5468, 0.5764, 0.7482], ["O", 0.809, 0.6845, 0.6006], ["O", 0.7158, 0.9044, 0.9396], ["O", 0.4918, 0.7359, 0.9113], ["Y", 0.5151, 0.2627, 0.525], ["O", 0.558, 0.1371, 0.757], ["Y", 0.6308, 0.3663, 0.8868], ["Y", 0.5629, 0.7745, 0.5279], ["O", 0.3898, 0.5826, 0.618], ["Y", 0.5679, 0.311, 0.6238], ["O", 0.8787, 0.4571, 0.7503], ["O", 0.875, 0.369, 0.9812], ["O", 0.6893, 0.0149, 0.6336], ["O", 0.7456, 0.4783, 0.9277], ["O", 0.1429, 0.655, 0.4945], ["Y", 0.3549, 0.5043, 0.5508], ["Nb", 0.0775, 0.3633, 0.6635], ["O", 0.0249, 0.8481, 0.8937], ["O", 0.6894, 0.8938, 0.7136], ["O", 0.6766, 0.7049, 0.7984], ["O", 0.1933, 0.608, 0.5752], ["Y", 0.8574, 0.7476, 0.5412], ["O", 0.9318, 0.3345, 0.5415], ["O", 0.6314, 0.3704, 0.736], ["Y", 0.676, 0.0607, 0.9007], ["Y", 0.5852, 0.5622, 0.8146], ["Y", 0.3465, 0.614, 0.8833], ["O", 0.6165, 0.1262, 0.4915], ["O", 0.0706, 0.6862, 0.6964], ["O", 0.3277, 0.5083, 0.9441]]}, "structure_after_r2scan": {"lattice_angstrom": [[12.012, 0.0, 0.0], [0.0, 12.012, 0.0], [0.0, 0.0, 32.576]], "sites_fractional": [["In", 0.9638, 0.003, 0.4711], ["In", 0.2653, 0.2804, 0.48], ["In", 0.0114, 0.5355, 0.4708], ["In", 0.2175, 0.7537, 0.4501], ["In", 0.5114, 0.0078, 0.4584], ["In", 0.7473, 0.2363, 0.4734], ["In", 0.4996, 0.5074, 0.4623], ["In", 0.7715, 0.7725, 0.4484], ["P", 0.126, 0.3822, 0.4266], ["As", 0.3656, 0.1355, 0.4204], ["P", 0.1045, 0.8965, 0.4135], ["As", 0.3725, 0.6338, 0.4149], ["P", 0.6294, 0.378, 0.42], ["As", 0.8735, 0.1378, 0.4163], ["P", 0.6259, 0.8828, 0.4112], ["As", 0.8864, 0.6212, 0.4121], ["In", 0.012, 0.258, 0.3721], ["In", 0.2478, 0.0048, 0.3704], ["In", 0.0088, 0.7551, 0.3672], ["In", 0.2435, 0.4978, 0.3715], ["In", 0.5046, 0.2525, 0.3722], ["In", 0.7531, 0.01, 0.3678], ["In", 0.5041, 0.7507, 0.3675], ["In", 0.7435, 0.4958, 0.3699], ["P", 0.125, 0.125, 0.3226], ["As", 0.375, 0.375, 0.3226], ["P", 0.125, 0.625, 0.3226], ["As", 0.375, 0.875, 0.3226], ["P", 0.625, 0.125, 0.3226], ["As", 0.875, 0.375, 0.3226], ["P", 0.625, 0.625, 0.3226], ["As", 0.875, 0.875, 0.3226], ["In", 0.004, 0.0, 0.2765], ["In", 0.246, 0.25, 0.2765], ["In", 0.004, 0.5, 0.2765], ["In", 0.246, 0.75, 0.2765], ["In", 0.504, 0.0, 0.2765], ["In", 0.746, 0.25, 0.2765], ["In", 0.504, 0.5, 0.2765], ["In", 0.746, 0.75, 0.2765], ["P", 0.125, 0.375, 0.2304], ["As", 0.375, 0.125, 0.2304], ["P", 0.125, 0.875, 0.2304], ["As", 0.375, 0.625, 0.2304], ["P", 0.625, 0.375, 0.2304], ["As", 0.875, 0.125, 0.2304], ["P", 0.625, 0.875, 0.2304], ["As", 0.875, 0.625, 0.2304], ["In", 0.004, 0.25, 0.1844], ["In", 0.246, 0.0, 0.1844], ["In", 0.004, 0.75, 0.1844], ["In", 0.246, 0.5, 0.1844], ["In", 0.504, 0.25, 0.1844], ["In", 0.746, 0.0, 0.1844], ["In", 0.504, 0.75, 0.1844], ["In", 0.746, 0.5, 0.1844], ["P", 0.125, 0.125, 0.1383], ["As", 0.375, 0.375, 0.1383], ["P", 0.125, 0.625, 0.1383], ["As", 0.375, 0.875, 0.1383], ["P", 0.625, 0.125, 0.1383], ["As", 0.875, 0.375, 0.1383], ["P", 0.625, 0.625, 0.1383], ["As", 0.875, 0.875, 0.1383], ["In", 0.0062, 0.9957, 0.0902], ["In", 0.2524, 0.2469, 0.0893], ["In", 0.007, 0.4937, 0.0912], ["In", 0.2484, 0.7469, 0.0924], ["In", 0.5035, 0.0012, 0.0918], ["In", 0.7527, 0.2435, 0.0915], ["In", 0.5052, 0.495, 0.0915], ["In", 0.7511, 0.7447, 0.0925], ["P", 0.1282, 0.3707, 0.0417], ["As", 0.3844, 0.1232, 0.0402], ["P", 0.1323, 0.8694, 0.0442], ["As", 0.3686, 0.6152, 0.0456], ["P", 0.6297, 0.3688, 0.0462], ["As", 0.8692, 0.1111, 0.0424], ["P", 0.626, 0.8705, 0.0487], ["As", 0.8671, 0.6086, 0.0463], ["In", 0.0197, 0.2223, 0.0011], ["In", 0.2577, 0.9907, 0.9957], ["In", 0.0078, 0.7312, 0.0073], ["In", 0.2209, 0.5224, 0.9964], ["In", 0.54, 0.2306, 0.9973], ["In", 0.7281, 0.9915, 0.9966], ["In", 0.5101, 0.738, 0.0059], ["In", 0.7357, 0.4907, 0.9954], ["O", 0.6125, 0.4933, 0.5923], ["Y", 0.05, 0.0747, 0.7128], ["Nb", 0.5332, 0.5931, 0.6236], ["O", 0.9031, 0.7488, 0.9559], ["Y", 0.7803, 0.4262, 0.568], ["Nb", 0.8579, 0.3821, 0.8052], ["Nb", 0.1469, 0.8038, 0.7071], ["O", 0.2405, 0.7448, 0.663], ["O", 0.8706, 0.087, 0.5873], ["O", 0.7064, 0.6881, 0.4989], ["Nb", 0.2834, 0.5822, 0.7712], ["O", 0.2682, 0.8239, 0.7418], ["O", 0.3869, 0.614, 0.8139], ["O", 0.5413, 0.7267, 0.5924], ["O", 0.6259, 0.1082, 0.9652], ["Y", 0.8035, 0.7901, 0.8185], ["O", 0.8433, 0.1189, 0.511], ["O", 0.9344, 0.5429, 0.5296], ["O", 0.1628, 0.2596, 0.8098], ["O", 0.628, 0.6305, 0.98], ["Y", 0.6972, 0.8116, 0.6254], ["O", 0.9724, 0.4478, 0.9013], ["Nb", 0.165, 0.7367, 0.5486], ["O", 0.3941, 0.2311, 0.6467], ["Y", 0.0026, 0.6306, 0.9103], ["Y", 0.2252, 0.5595, 0.6582], ["O", 0.0692, 0.2299, 0.5927], ["Nb", 0.3694, 0.3509, 0.9217], ["O", 0.2132, 0.0889, 0.7493], ["O", 0.8421, 0.7304, 0.7485], ["O", 0.2907, 0.0478, 0.5978], ["O", 0.9097, 0.9933, 0.9388], ["O", 0.9756, 0.4867, 0.8141], ["O", 0.7619, 0.2428, 0.9065], ["Y", 0.774, 0.3708, 0.6941], ["O", 0.1551, 0.6675, 0.7751], ["O", 0.8821, 0.8582, 0.4877], ["O", 0.2175, 0.8424, 0.505], ["O", 0.4628, 0.602, 0.5156], ["O", 0.7917, 0.95, 0.8648], ["O", 0.0141, 0.0439, 0.85], ["O", 0.9273, 0.26, 0.6777], ["Nb", 0.8777, 0.3373, 0.9268], ["O", 0.4843, 0.9679, 0.8941], ["Nb", 0.4911, 0.4246, 0.7214], ["O", 0.4092, 0.3812, 0.491], ["O", 0.5146, 0.3431, 0.9474], ["O", 0.3927, 0.8487, 0.9763], ["Y", 0.6481, 0.6332, 0.915], ["O", 0.8707, 0.0273, 0.6954], ["O", 0.1993, 0.947, 0.8148], ["Y", 0.6771, 0.6764, 0.7265], ["O", 0.1882, 0.3966, 0.6226], ["O", 0.6846, 0.3404, 0.5203], ["Y", 0.3167, 0.1826, 0.7007], ["O", 0.6503, 0.1943, 0.6784], ["O", 0.2658, 0.8244, 0.5803], ["Y", 0.2769, 0.2324, 0.592], ["Y", 0.0742, 0.0597, 0.9177], ["Y", 0.3432, 0.2991, 0.8131], ["O", 0.0265, 0.7732, 0.5648], ["O", 0.2909, 0.4058, 0.8703], ["O", 0.9914, 0.2299, 0.9344], ["O", 0.1819, 0.1428, 0.8735], ["O", 0.0651, 0.0837, 0.5178], ["Y", 0.9766, 0.6093, 0.7618], ["O", 0.6496, 0.1591, 0.8401], ["O", 0.7791, 0.551, 0.6891], ["O", 0.8231, 0.9432, 0.7772], ["Nb", 0.622, 0.2265, 0.7885], ["O", 0.7278, 0.4307, 0.8324], ["O", 0.3268, 0.5392, 0.7169], ["Nb", 0.3917, 0.8539, 0.9175], ["O", 0.7519, 0.3254, 0.6237], ["O", 0.2322, 0.4551, 0.7926], ["Y", 0.103, 0.4027, 0.8499], ["Y", 0.3366, 0.9785, 0.7693], ["O", 0.3359, 0.1624, 0.5237], ["Y", 0.5877, 0.0302, 0.696], ["Nb", 0.8626, 0.8608, 0.9153], ["Y", 0.3044, 0.9811, 0.536], ["O", 0.1557, 0.9432, 0.6764], ["O", 0.529, 0.3461, 0.8094], ["O", 0.9685, 0.4546, 0.6245], ["Nb", 0.9693, 0.1675, 0.5525], ["O", 0.7121, 0.8584, 0.5588], ["O", 0.0091, 0.1107, 0.7765], ["Y", 0.35, 0.1035, 0.8858], ["O", 0.3458, 0.1153, 0.8174], ["Nb", 0.1355, 0.1012, 0.8153], ["Y", 0.8643, 0.0891, 0.8177], ["Y", 0.7086, 0.0413, 0.5506], ["Y", 0.9041, 0.6248, 0.6519], ["O", 0.7889, 0.7241, 0.8853], ["Y", 0.3032, 0.9142, 0.6406], ["O", 0.5286, 0.4462, 0.6673], ["O", 0.2985, 0.2329, 0.9414], ["O", 0.2104, 0.3646, 0.5349], ["O", 0.7784, 0.2369, 0.7783], ["O", 0.4292, 0.3378, 0.5753], ["Y", 0.7972, 0.1387, 0.6453], ["O", 0.469, 0.9179, 0.5122], ["O", 0.9674, 0.7193, 0.8158], ["O", 0.8413, 0.7945, 0.6697], ["O", 0.4028, 0.0093, 0.6971], ["O", 0.0998, 0.4391, 0.6962], ["O", 0.1183, 0.0889, 0.9825], ["O", 0.1491, 0.2064, 0.6755], ["O", 0.0998, 0.6215, 0.9688], ["Y", 0.0657, 0.435, 0.5658], ["O", 0.2879, 0.7844, 0.8821], ["O", 0.4465, 0.2596, 0.8784], ["O", 0.9329, 0.2787, 0.8377], ["Nb", 0.8429, 0.8856, 0.7213], ["O", 0.5917, 0.6832, 0.6665], ["O", 0.598, 0.1645, 0.577], ["Y", 0.1236, 0.785, 0.838], ["O", 0.2689, 0.9745, 0.9291], ["O", 0.5315, 0.5175, 0.8793], ["O", 0.3858, 0.3177, 0.7409], ["O", 0.0143, 0.8785, 0.7298], ["O", 0.1479, 0.6047, 0.8701], ["O", 0.5318, 0.5564, 0.7476], ["O", 0.8029, 0.6604, 0.5987], ["O", 0.7117, 0.9002, 0.9411], ["O", 0.4771, 0.7207, 0.915], ["Y", 0.5143, 0.2482, 0.5248], ["O", 0.5539, 0.1143, 0.7597], ["Y", 0.6198, 0.348, 0.886], ["Y", 0.5593, 0.7578, 0.5274], ["O", 0.382, 0.5608, 0.6182], ["Y", 0.5574, 0.2892, 0.6238], ["O", 0.8664, 0.4353, 0.7505], ["O", 0.8699, 0.3634, 0.9825], ["O", 0.6756, 0.9893, 0.6371], ["O", 0.7368, 0.4661, 0.9281], ["O", 0.1366, 0.6462, 0.4923], ["Y", 0.3506, 0.4863, 0.5503], ["Nb", 0.062, 0.3372, 0.6583], ["O", 0.01, 0.822, 0.8906], ["O", 0.6778, 0.8723, 0.7172], ["O", 0.6656, 0.6837, 0.7981], ["O", 0.1892, 0.5903, 0.5717], ["Y", 0.8538, 0.7291, 0.5398], ["O", 0.9271, 0.316, 0.5406], ["O", 0.6214, 0.3506, 0.7371], ["Y", 0.664, 0.0469, 0.901], ["Y", 0.5719, 0.5426, 0.814], ["Y", 0.3348, 0.5992, 0.8829], ["O", 0.6173, 0.1151, 0.491], ["O", 0.0583, 0.6653, 0.6959], ["O", 0.3171, 0.4943, 0.9433]]}, "definitions": "The barrier for holes is the channel's valence edge less the insulator's, and that for electrons is the insulator's conduction edge less the channel's. By our own rule, the glass's valence edge passes over one filled level for every 20 anions, which in oxides usually puts it 0.2 to 0.7 eV under the highest, and with nitrogen can put it further. Its conduction edge passes over up to as many empty levels that are spread over fewer than ten atoms.", "run_times": ["r²SCAN and HSE06 on the channel's crystal in our DFT code (8 atoms): 118 s on 16 vCPUs (AMD EPYC).", "melt, quench and vibrations of the glass with PET-MAD, 6 runs (101 atoms): 1,978 to 2,831 s each on 4 vCPUs (AMD EPYC).", "r²SCAN relaxation of the glass in our DFT code, 6 runs (101 atoms): 98 to 548 s each on 16 vCPUs (AMD EPYC, Intel Xeon).", "levels of the glass in our DFT code, once with HSE06 and twice with dielectric-dependent PBE0, 6 runs (101 atoms): 215 to 420 s each on 16 vCPUs (AMD EPYC, Intel Xeon).", "melt and quench of the insulator on the channel with PET-MAD, 10 runs (240 atoms): 745 to 1,573 s each on 16 vCPUs (AMD EPYC, Intel Xeon).", "r²SCAN relaxation of the stack in our DFT code, 10 runs (240 atoms): 264 to 1,631 s each on 16 vCPUs (AMD EPYC, Intel Xeon)."]}